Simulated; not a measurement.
{"formula": "KZnF3", "space_group": "Pm-3m", "property": "relaxed structure and ground state", "method": {"name": "LAK", "program": "VASP 6.6.1", "in_general": "The crystal is relaxed with density functional theory in VASP, a plane-wave PAW code, using LAK, a meta-GGA functional, with spin. DFT starts from a learned potential's guess (PET-MAD or PET-OMat) where that lies near the starting structure, and from the starting structure too where the guess goes far. A few collinear magnetic orders are tried wherever a moment survives, and the relaxation keeps the starting symmetry unless such an order lowers it. All this is at 0 K, for perfectly ordered crystals, without zero-point energy, spin–orbit coupling, a Hubbard U or long-range dispersion forces. VASP gives the energies, forces and stresses, and our own optimiser moves the atoms and the cell, with the stress corrected for the finite cutoff."}, "structure": {"cell": {"a": 4.055}, "sites": [["K", "1a", 0, 0, 0], ["Zn", "1b", 0.5, 0.5, 0.5], ["F", "3c", 0, 0.5, 0.5]], "relaxed_in": "LAK", "starting_structure": "a measured one from the Crystallography Open Database", "before_relaxation": {"space_group": "Pm-3m", "cell": {"a": 4.05}, "sites": [["K", "1a", 0, 0, 0], ["Zn", "1b", 0.5, 0.5, 0.5], ["F", "3c", 0, 0.5, 0.5]]}}, "values": {"volume_Å3_per_atom": 13.34, "density_g_per_cm3": 4.02, "formation_energy_eV_per_atom": -2.981, "band_gap_eV": 4.71, "least_direct_gap_eV": 6.65, "magnetic_order": "none"}, "measured": ["Measured at an unlisted temperature: a = 4.050 Å (Wyckoff, The Structure of Crystals, second edition, 1931; COD 5910077). Cells that old were often given in kX units, and so may be 0.2% too short. The relaxed volume is 0.4% larger."], "notes_on_the_results": {"notes": ["Relaxed KZnF₃: space group Pm-3m, 5 atoms in the primitive cell, 13.34 Å³ per atom, 4.02 g/cm³", "Neighbours: K has 12 F at 2.87 Å [KF₁₂ cuboctahedron]. Zn has 6 F at 2.03 Å [ZnF₆ octahedron]. F has 2 Zn at 2.03 Å (180° apart) and 4 K at 2.87 Å. The shortest K–Zn distance is 3.51 Å.", "Formation energy: −2.981 eV per atom, from bcc K (space group Im-3m), hcp Zn (space group P6_3/mmc) and F₂ molecules.", "Magnetism: no moments survive from a start with parallel spins.", "Band gap (LAK): 4.71 eV, indirect, from R to Γ. The least direct gap is 6.65 eV, at Γ."]}, "run_times": {"this_calculation": ["VASP, LAK single point, 2 runs (5 atoms): 46 s (500 k-points) and 54 s (5×5×5 k-mesh, spin-polarised, light settings) on 4 vCPUs (AMD EPYC).", "The learned potential PET-OMat, finite-difference Hessian to precondition DFT's relaxation (5 atoms): 10 s on 4 vCPUs (AMD EPYC).", "VASP, LAK relaxation (5 atoms, 5×5×5 k-mesh, 3 steps): 2.0 min on 4 vCPUs (AMD EPYC).", "VASP, LAK single point with band energies (5 atoms, 128 k-points, bands at 53 k-points): 2.7 min on 4 vCPUs (AMD EPYC).", "Together these used 26 vCPU-minutes."]}}